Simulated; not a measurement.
{"formula": "Cs2TeBr6", "space_group": "Fm-3m", "property": "relaxed structure and ground state", "method": {"name": "PBEsol", "program": "dft", "in_general": "The crystal is relaxed with density functional theory in a plane-wave PAW code, using PBEsol, a GGA functional, with spin. DFT starts from a learned potential's guess (PET-MAD or PET-OMat) where that lies near the starting structure, and from the starting structure too where the guess goes far. A few collinear magnetic orders are tried wherever a moment survives, and the relaxation keeps the starting symmetry unless such an order lowers it. All this is at 0 K, for perfectly ordered crystals, without zero-point energy, spin–orbit coupling, a Hubbard U or long-range dispersion forces."}, "values": {"volume_Å3_per_atom": 35.79, "density_g_per_cm3": 4.5, "formation_energy_eV_per_atom": -1.104, "band_gap_eV": 1.92, "least_direct_gap_eV": 2.19, "magnetic_order": "none"}, "structure": {"cell": {"a": 10.882}, "sites": [["Cs", "8c", 0.25, 0.25, 0.25], ["Te", "4a", 0, 0, 0], ["Br", "24e", 0.2488, 0, 0]], "relaxed_in": "PBEsol", "starting_structure": "a measured one from the Crystallography Open Database", "before_relaxation": {"space_group": "Fm-3m", "cell": {"a": 10.873}, "sites": [["Cs", "8c", 0.25, 0.25, 0.25], ["Te", "4a", 0, 0, 0], ["Br", "24e", 0.2486, 0, 0]]}}, "measured": ["Measured at an unlisted temperature: a = 10.873 Å (Zeitschrift für Naturforschung B 42, 1273, 1987; COD 7222860). The relaxed volume is 0.2% larger. In the measured cell, the relaxed fractional coordinates put every atom within 0.01 Å of its measured place."], "notes_on_the_results": {"notes": ["Relaxed Cs₂TeBr₆: space group Fm-3m, 9 atoms in the primitive cell, 35.79 Å³ per atom, 4.50 g/cm³", "Neighbours: Cs has 12 Br at 3.85 Å [CsBr₁₂ cuboctahedron]. Te has 6 Br at 2.71 Å [TeBr₆ octahedron]. Br has 1 Te at 2.71 Å and 4 Cs at 3.85 Å.", "Formation energy: −1.104 eV per atom, from bcc Cs (space group Im-3m), trigonal Te (space group P3_121) and solid Br₂ (space group Cmce).", "Magnetism: no moments survive from a start with parallel spins.", "Band gap (PBEsol): 1.92 eV, indirect, from W to L. The least direct gap is 2.19 eV, at L."]}, "run_times": {"this_calculation": ["PBEsol single point (9 atoms, 3×3×3 k-mesh, spin-polarised): 5 s on 4 vCPUs (Intel Xeon).", "PBEsol relaxation, 2 runs (9 atoms): 13 s (5×5×5 k-mesh, 2 steps) and 19 s (3×3×3 k-mesh, 5 steps) on 4 vCPUs (Intel Xeon).", "PBEsol single point with band energies, 2 runs (9 atoms, 3×3×3 k-mesh): 5 s (bands at 13 k-points) and 8 s (bands at 22 k-points) on 4 vCPUs (Intel Xeon).", "Together these used 3.3 vCPU-minutes."]}}